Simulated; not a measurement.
{"formula": "Hf2ON2", "space_group": "I4/mmm", "property": "Seebeck coefficient against doping and temperature", "of": {"carriers": "electrons"}, "method": {"name": "Boltzmann equation at a constant relaxation time, on HSE06's bands with spin–orbit coupling, as our own script fitted them to its levels and r²SCAN's", "program": "The DFT code and BoltzTraP2 26.3.1"}, "notes": ["BoltzTraP2 interpolated the bands from 612 k-points that symmetry leaves distinct, and misses further points near the edges by about 1 meV.", "Each mass is that of one parabolic band with as many electrons and the same conductivity or Seebeck coefficient.", "While one sign of carrier conducts, the coefficient depends on how the relaxation time changes with energy, and not on its length. The second set of values has scattering in proportion to the density of states, which in doped crystals missed measurements by more, nearly always falling short, and sometimes had the wrong sign.", "The highest power factor is sought among the dopings of 10¹⁷ to 10²¹ per cm³ that give the coefficient the carriers' own sign, and leave the Fermi level within 0.5 eV of the gap.", "Doping only moves the Fermi level in the static crystal's bands, which is crude at 10²¹ per cm³. Phonon drag and polarons are left out, and whether the crystal can be so doped or so heated isn't calculated.", "The remaining notes are on the crystal's structure and ground state.", "The gap in r²SCAN is typically 20 to 30% too narrow, by our tests."], "caution": "Some of these results are doubtful; see the notes after them.", "structure": {"cell": {"a": 3.991, "c": 10.852}, "sites": [["Hf", "4e", 0, 0, 0.179], ["O", "2a", 0, 0, 0], ["N", "4d", 0, 0.5, 0.25]], "relaxed_in": "r²SCAN", "starting_structure": "a calculated one from the Open Quantum Materials Database"}, "values": {"net_doping_per_cm3": [1e+18, 1e+19, 1e+20, 1e+21], "seebeck_coefficient_microvolt_per_K": {"300 K": [-491, -295, -110, null], "600 K": [-559, -361, -166, -27], "900 K": [-596, -398, -201, -41]}, "seebeck_coefficient_with_scattering_by_density_of_states_microvolt_per_K": {"300 K": [-455, -264, -102, null], "600 K": [-542, -345, -156, -20], "900 K": [-583, -385, -190, -29]}, "seebeck_coefficient_by_axis_microvolt_per_K": {"a": {"300 K": [-492, -295, -110, null], "600 K": [-559, -361, -166, -27], "900 K": [-596, -398, -201, -41]}, "c": {"300 K": [-413, -215, -28, null], "600 K": [-471, -273, -76, -86], "900 K": [-508, -311, -116, -343]}}, "conductivity_over_relaxation_time_1e18_per_ohm_m_s": {"300 K": [0.079, 0.79, 7.7, null], "600 K": [0.076, 0.76, 7.5, 61], "900 K": [0.074, 0.74, 7.3, 60]}, "conductivity_over_relaxation_time_by_axis_1e18_per_ohm_m_s": {"a": {"300 K": [0.12, 1.2, 12, null], "600 K": [0.11, 1.1, 11, 91], "900 K": [0.11, 1.1, 11, 90]}, "c": {"300 K": [0.00067, 0.0062, 0.027, null], "600 K": [0.00033, 0.0032, 0.02, 0.035], "900 K": [0.00021, 0.0021, 0.015, 0.073]}}, "fermi_level_above_the_conduction_band_bottom_eV": {"300 K": [-0.08, -0.02, 0.07, null], "600 K": [-0.22, -0.1, 0.05, 0.5], "900 K": [-0.37, -0.19, 0.02, 0.5]}, "conductivity_mass_in_electron_masses": {"300 K": [0.36, 0.36, 0.37, null], "600 K": [0.37, 0.37, 0.38, 0.46], "900 K": [0.38, 0.38, 0.39, 0.47]}, "seebeck_mass_in_electron_masses": {"300 K": [0.98, 0.98, 0.87, null], "600 K": [0.83, 0.83, 0.76, 0.46], "900 K": [0.74, 0.74, 0.7, 0.46]}, "highest_power_factor_over_relaxation_time_1e10_W_per_m_K2_s": {"300 K": 10, "600 K": 21, "900 K": 30}, "doping_at_that_power_factor_per_cm3": {"300 K": 5e+19, "600 K": 1e+20, "900 K": 1e+20}, "seebeck_coefficient_at_that_power_factor_microvolt_per_K": {"300 K": -159, "600 K": -169, "900 K": -169}, "gap_of_these_bands_eV": 3.04}, "ground_state": {"method": "r²SCAN", "program": "dft", "energy_above_hull_meV_per_atom": 46, "magnetic_order": "none"}, "notes_on_the_results": {"notes": ["The bands are r²SCAN's, corrected by a fit to HSE06's own levels at 58 k-points. Near the edges the fit misses a point that is left out of it by about 2 meV, on average.", "The bands have a gap of 3.04 eV, against a gap of 2.35 eV in r²SCAN with spin–orbit coupling.", "Within 0.3 eV of their bottom, the conduction bands have minima at Γ (one valley).", "A null Seebeck coefficient at one doping is where the Fermi level would lie over 0.5 eV beyond the gap, which wasn't calculated.", "The values without an axis are for grains of all orientations side by side. It can conduct under 5% as well along c as it does at best, so the coefficient there is of little use.", "The remaining notes are on the crystal's structure and ground state.", "The crystal's relaxation began in space group C2/m with 5 atoms in the primitive cell, and ended within 0.03 Å of the higher symmetry of space group I4/mmm.", "The crystal lies 46 meV per atom above another structure of this formula, one from the Materials Project in space group P1."], "on_the_method": {"known_error": "In our only tests with gaps over 1 eV in r²SCAN, on three oxides and TiCoSb, whose gaps reach 2.2 eV, it fell short of all 14 measured coefficients, typically by a third."}}, "run_times": {"this_property": ["r²SCAN+SOC single point with band energies, 5 runs (5 atoms, 128 k-points): from 8 s (bands at 145 k-points) to 13 s (bands at 127 k-points) on 16 vCPUs (AMD EPYC), summing to 53 s.", "r²SCAN+SOC single point with band energies, 3 runs (5 atoms, 128 k-points): from 10 s (bands at 18 k-points) to 15 s (bands at 20 k-points) on 4 vCPUs (AMD EPYC), summing to 39 s.", "Gaussian-process model of a hybrid's correction to the bands, 3 runs: 1 to 2 s each on 4 vCPUs (AMD EPYC), summing to 4 s.", "HSE06+SOC single point with band energies, 2 runs (5 atoms, 75 k-points, light settings): 41 s (bands at 18 k-points) and 45 s (bands at 22 k-points) on 16 vCPUs (AMD EPYC).", "BoltzTraP2, band interpolation and Boltzmann transport (5 atoms, 4 bands, 612 irreducible k-points): 7 s on 4 vCPUs (AMD EPYC).", "BoltzTraP2, band interpolation and search for valleys (5 atoms, 4 bands, 612 irreducible k-points): 5 s on 4 vCPUs (AMD EPYC).", "Together these used 41 vCPU-minutes."]}}